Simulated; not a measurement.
{"formula": "RbTmP4O12", "space_group": "P2_1/c", "property": "point defect", "of": {"defect": "O vacancy", "site": ["O", "4e", 0.1634, 0.7146, 0.0997]}, "method": {"name": "HSE06 supercell at one k-point, with the atoms held where r²SCAN left them after a search in PBEsol, and corrected for its size", "program": "VASP 6.6.1, with our DFT code for the band gap and the permittivities, and pydefect 0.10.1 for the correction", "known_error": "Seven anion vacancies' levels were 0.5 eV from measured ones on average."}, "notes": ["Only the nearest neighbours are listed, so longer bonds may be left out.", "The remaining notes are on the crystal's structure and ground state.", "Tm is calculated as trivalent, with its 4f electrons held in the core, so their moment and levels are left out. Its PAW file is pslibrary's, regenerated with an added f projector that was set by agreement with VASP.", "Tm's empty 4f level may really lie below the conduction band, and narrow the gap.", "The gap in r²SCAN is usually too narrow, unless a real 4f level lies inside it."], "values": {"host_band_gap_eV": 7.58, "stable_charges": [2, 1, 0, -1, -2], "transition_levels": [{"charges": "+2/+1", "above_valence_band_eV": 1.85, "below_conduction_band_eV": 5.73}, {"charges": "+1/0", "above_valence_band_eV": 1.99, "below_conduction_band_eV": 5.59}, {"charges": "0/-1", "above_valence_band_eV": 6.52, "below_conduction_band_eV": 1.06}, {"charges": "-1/-2", "above_valence_band_eV": 6.67, "below_conduction_band_eV": 0.91}]}, "structure": {"cell": {"a": 10.199, "b": 8.793, "c": 12.685, "beta": 124.13}, "sites": [["Rb", "4e", 0.2331, 0.0629, 0.0428], ["Tm", "4e", 0.3158, 0.7278, 0.8176], ["P", "4e", 0.0248, 0.0241, 0.2802], ["P", "4e", 0.1985, 0.6128, 0.0247], ["P", "4e", 0.3272, 0.1708, 0.3685], ["P", "4e", 0.3906, 0.0919, 0.7424], ["O", "4e", 0.0364, 0.5508, 0.9011], ["O", "4e", 0.0737, 0.5868, 0.7191], ["O", "4e", 0.1349, 0.5933, 0.3016], ["O", "4e", 0.1555, 0.1571, 0.3455], ["O", "4e", 0.1634, 0.7146, 0.0997], ["O", "4e", 0.269, 0.0469, 0.5967], ["O", "4e", 0.2807, 0.2102, 0.756], ["O", "4e", 0.2973, 0.6727, 0.9818], ["O", "4e", 0.3719, 0.0256, 0.3367], ["O", "4e", 0.4249, 0.5427, 0.325], ["O", "4e", 0.4317, 0.2437, 0.4949], ["O", "4e", 0.4745, 0.6773, 0.7429]], "relaxed_in": "r²SCAN", "starting_structure": "a calculated one from the Materials Project"}, "ground_state": {"method": "r²SCAN", "program": "our DFT code", "energy_above_hull_meV_per_atom": 0, "magnetic_order_without_4f_moments": "none"}, "notes_on_the_results": {"notes": ["Charges from +2 to −2 were calculated, in a supercell of 72 atoms whose images lie 8.8 Å apart. There, at one mean-value k-point, away from Γ, VASP relaxed 13 defect structures with PBEsol, and then, with r²SCAN, the best at each charge that the defect held. A relaxation stops, often at its first step in the second functional, once it is predicted to gain under 4 meV more in the first or 8 meV in the second, and that gain is counted. One that runs out of steps may have up to 50 meV left. The size correction (after Kumagai and Oba) uses a static permittivity of 6.1 to 7.3 by axis. Of three sites it is on the one that is lowest at a charge of +2, by 0.09 and 0.25 eV in PBEsol. Its other charges were started only there, and on another site its levels may differ. Of the twelve sites that O has, only three were calculated.", "VASP then ran HSE06 on five of the defect's structures and on the perfect cell, with the atoms held. Those are the states that were stable in r²SCAN or might become so, and the hybrid hasn't tested any other charge. The valence-band top is the perfect cell's highest level, moved by r²SCAN's step from its k-point to the true top, and the gap of 7.6 eV is HSE06's by our DFT code. The 4f electrons of Tm are held in the core, so any band edge, level or trapping that they would bring is left out.", "As the Fermi level rises through the gap, the defect's charge goes from +2 to +1, then 0, then −1, then −2. (+2/+1) lies 1.85 eV above the valence-band top and 5.73 eV below the conduction-band bottom. (+1/0) lies 1.99 eV above the valence-band top and 5.59 eV below the conduction-band bottom. (0/−1) lies 6.52 eV above the valence-band top and 1.06 eV below the conduction-band bottom. (−1/−2) lies 6.67 eV above the valence-band top and 0.91 eV below the conduction-band bottom.", "Counting from the valence-band top, the study from r²SCAN's energies, in the same gap, has (+2/+1) at 1.72 eV; (+1/0) at 2.06 eV; (0/−1) at 6.35 eV; (−1/−2) at 6.64 eV.", "At a charge of +2, one P atom nearby moves 1.0 Å away from the site, and then has 4 O at 1.45 to 1.72 Å. At a charge of +1, with one unpaired electron and 69% of the atoms' spin on one P and one O, its nearest P (at first 1.49 Å away) moves about 0.1 Å outwards. At a charge of 0, its nearest P (at first 1.49 Å away) moves about 0.1 Å inwards. At a charge of −1, with one unpaired electron and 60% of the atoms' spin on one P, its nearest P (at first 1.49 Å away) moves about 0.25 Å inwards. At a charge of −2, one P atom nearby moves 1.1 Å, and then has 2 O at 1.60 to 1.81 Å.", "The charges +1 and −1 are stable by 0.08 eV at most, which is within this method's error, so they may not all be stable. In the study in r²SCAN, the last electron at a charge of −1 and −2 is bound hardly more deeply, if at all, than one that traps itself in the perfect crystal, which gains 1.59 eV with its self-interaction avoided. So it may belong or pass to the host, and those charges may not be stable. HSE06 often makes so wide a gap too narrow, by a few tenths of an eV or, in the widest, by over 2 eV, so levels may lie further from one edge or both than is given, and one just inside the true gap may be missed."]}, "run_times": {"this_property": ["Our DFT code, r²SCAN single point (72 atoms, 18 k-points): 15 s on 16 vCPUs (AMD EPYC).", "Our DFT code, HSE06 single point with band energies (72 atoms, 8 k-points, bands at 1 k-point): 6.5 min on 32 vCPUs (Intel Xeon).", "Our DFT code, r²SCAN single point with band energies (72 atoms, 24 k-points, bands at 4 k-points): 28 s on 16 vCPUs (Intel Xeon).", "Our DFT code, r²SCAN DFPT Γ-point phonons, permittivity and Born charges with their ground state (72 atoms, 18 k-points): 2.2 h on 16 vCPUs (AMD EPYC).", "pydefect, finite-size charge corrections, 18 runs: 2 to 4 s each on 4 vCPUs, summing to 60 s.", "Its runs, timed or not, include those on the perfect crystal, and the semilocal search for the defect's structures."]}}